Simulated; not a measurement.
{"formula": "AuRuTe4", "space_group": "P2/m", "property": "Mössbauer parameters", "of": {"nucleus": "99Ru"}, "method": {"name": "r²SCAN+rVV10", "program": "dft", "known_error": "In our tests its isomer shifts missed 11 measured ones by 0.06 mm/s on average, of a range of 1.9."}, "notes": ["The parameters are for atoms at rest. Velocities are for the γ ray of 89.4 keV. The coupling is eQVzz, for the excited level's tabulated quadrupole moment Q of +231 mb (Stone, IAEA, INDC(NDS)-0833, 2021).", "The isomer shift is against Ru metal, from the density at the nucleus by a straight line that is fitted to the measured shifts of 11 sites. Four of those are complex ions, which we calculated in salts of our own choice. We haven't compared this nucleus's calculated couplings with measured ones.", "Spin–orbit coupling is left out, which can move the gradients at and beside Au and Te. In our tests it moved some heavy elements' by next to nothing, and Bi's in Bi₂Se₃ by over half."], "structure": {"cell": {"a": 5.333, "b": 4.032, "c": 7.322, "beta": 90.88}, "sites": [["Au", "1a", 0, 0, 0], ["Ru", "1f", 0, 0.5, 0.5], ["Te", "2m", 0.2866, 0, 0.6151], ["Te", "2n", 0.2295, 0.5, 0.181]], "relaxed_in": "r²SCAN+rVV10", "starting_structure": "a calculated one, made by putting other elements into a structure from the Materials Project or the Crystallography Open Database and relaxing it with the learned potential PET-OMat"}, "values": {"sites": {"Ru": {"isomer_shift_mm_per_s": -0.55, "quadrupole_coupling_mm_per_s": 0.26, "Vzz_1e21_V_per_m2": 3.39, "asymmetry": 0.74, "Vzz_axis": "at 81° to its shortest bond (to Te)"}}}, "ground_state": {"method": "r²SCAN+rVV10", "program": "dft", "energy_above_hull_meV_per_atom": 67, "magnetic_order": "none"}, "notes_on_the_results": {"notes": ["By Löwdin's projections, Ru's d orbitals hold 7.53 electrons, and dxy + dx²−y² − (dxz + dyz)/2 − dz² is +0.04, with z along the axis of Vzz. These counts move charge from anions to cations, so they compare only between sites with like neighbours, and to about 0.03 electron. A positive imbalance makes Vzz more positive, but uneven p orbitals, which aren't counted, often outweigh it."]}, "run_times": {"this_property": ["r²SCAN+rVV10 single point with electric field gradients, 2 runs (6 atoms): 13 s (1,120 k-points) and 29 s (2,340 k-points) on 16 vCPUs (AMD EPYC).", "r²SCAN+rVV10 single point (6 atoms, 540 k-points): 12 s on 16 vCPUs (AMD EPYC).", "Together these used 14 vCPU-minutes."]}}